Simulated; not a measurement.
{"formula": "RbAlSiO4", "space_group": "P6_3", "property": "spin–orbit splittings at the band edges", "method": {"name": "r²SCAN with spin–orbit coupling", "program": "dft", "known_error": "In our tests on 11 semiconductors with no atom heavier than tellurium, r²SCAN's split-off energies were typically 5% under the measured ones (in Carrier and Wei, arXiv:cond-mat/0403409), while its gaps are usually too narrow, and its spin splittings have had only one test against measurement (Sakano et al., arXiv:1205.3005)."}, "notes": ["The bands, and so the gap, were made self-consistent with spin–orbit coupling, with no atom moved.", "Coordinates of k are in the reciprocal axes of the conventional cell.", "The remaining notes are on the crystal's structure and ground state.", "The gap in r²SCAN is typically 20 to 30% too narrow, by our tests."], "values": {"r²SCAN_gap_without_the_coupling_eV": 5.27, "r²SCAN_gap_with_the_coupling_eV": 5.27, "valence_top_at": "near k = (0, 0, 0.21)", "conduction_bottom_at": "Γ", "valence_spin_splitting_meV": 12, "conduction_spin_splitting_meV": 0, "conduction_spin_splitting_coefficient_α_eV_Å": "under 0.05"}, "structure": {"cell": {"a": 5.266, "c": 8.813}, "sites": [["Rb", "2a", 0, 0, 0], ["Al", "2b", "1/3", "2/3", 0.1913], ["Si", "2b", "1/3", "2/3", 0.8098], ["O", "2b", "1/3", "2/3", 0.9937], ["O", "6c", 0.0141, 0.6021, 0.7515]], "relaxed_in": "r²SCAN", "starting_structure": "a calculated one from the Open Quantum Materials Database"}, "ground_state": {"method": "r²SCAN", "program": "dft", "energy_above_hull_meV_per_atom": 0, "magnetic_order": "none"}, "notes_on_the_results": {"notes": ["Without the coupling, neither edge is a threefold level that lies clear of the other bands, so no split-off energy is given.", "Spins at the valence edge: the band's two branches lie 12 meV apart. The edge lies 0.149 Å⁻¹ from Γ, where time reversal makes them meet, and 70 meV higher than the band there. That is more than the splitting, so the edge has been moved by something else, and no linear coefficient describes it.", "Spins at the conduction edge: the band's two branches lie within 1 meV of each other. Near Γ they have no splitting that is linear in k, or one with a coefficient under 0.05 eV Å."]}, "run_times": {"this_property": ["r²SCAN+SOC single point with band energies (14 atoms, 75 k-points, with a search for the band edges over many further k-points): 11 s on 16 vCPUs (AMD EPYC)."]}}